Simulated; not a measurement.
{"formula": "BaSr2Pd", "space_group": "Pnna", "property": "Bader charges", "method": {"name": "r²SCAN, with Bader's analysis of the density", "program": "our DFT code", "known_error": "In our tests on over 100 crystals, our DFT code's and VASP's mean charges of an element differed by 0.01 e in the median, and by about 0.3 e at most, in perchlorates, where our DFT code's match a calculation with all the electrons."}, "notes": ["A Bader charge is not an oxidation state: in a salt it's usually smaller, and in an alloy it also counts how the atoms share the space.", "Our own script averages the atoms' charges, and gives any maximum of the density on a bond between two like atoms of a non-metal or metalloid to those atoms.", "Electrons between the atoms, as in an electride, count as an atom's unless the density has a maximum there."], "structure": {"cell": {"a": 7.67, "b": 7.306, "c": 13.289}, "sites": [["Ba", "4d", 0.0823, 0.25, 0.25], ["Sr", "8e", 0.0774, 0.2352, 0.5757], ["Pd", "4c", 0.25, 0, 0.4141]], "relaxed_in": "r²SCAN", "starting_structure": "a calculated one from the Alexandria database"}, "values": {"mean_charges_e": {"Ba": 0.84, "Sr": 0.64, "Pd": -2.12}, "mean_basin_volumes_Å3": {"Ba": 43.8, "Sr": 45.2, "Pd": 51.9}}, "ground_state": {"method": "r²SCAN", "program": "our DFT code", "energy_above_hull_meV_per_atom": 15, "magnetic_order": "none"}, "run_times": {"this_property": ["Our DFT code, r²SCAN single point with Bader charges (16 atoms, 120 k-points): 31 s on 16 vCPUs (Intel Xeon)."]}}